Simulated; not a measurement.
{"pair": "V–Mn", "atomic_numbers": [23, 25], "series": ["Short-range repulsion between V and another atom", "Short-range repulsion between Mn and another atom"], "about": "The energy of two neutral atoms as they're pushed together, over that of the separate atoms in the same method. It sets how an ion scatters and slows in plasma etching, sputtering and implantation. Each value is that of the lowest electronic state found with the nuclei at rest. A real collision can be too fast to stay in that state, and can eject electrons, and in a solid the neighbours change the last few eV.", "method": "All-electron calculations in PySCF, spin-unrestricted, with scalar relativity (spin-free X2C), Gaussian nuclei, density fitting and no spin–orbit coupling. The basis is Dyall's uncontracted all-electron triple-zeta one, to which we added even-tempered diffuse functions, and d and f functions in its gaps. It has no counterpoise correction. Of the functionals, r²SCAN is the main one, and only ωB97M-V has a term for dispersion.", "search": "At each distance r²SCAN searched the spins and the numbers of filled σ, π, δ and φ orbitals, in the like double-zeta basis, with real orbitals and the symmetry C2v. It moved one electron at a time, tried the neighbouring distances' configurations and orbitals, and tried opposite spins on the two atoms. The other methods ranked up to twelve of its configurations within 2 eV of its lowest, in that basis. Its own lowest few and each of theirs were then run in the triple-zeta basis, where each method gives its lowest. They all start from r²SCAN's orbitals, so they can miss a state that it puts higher or lacks, as where Hartree–Fock would part the two spins further, or slide into another of the same symmetry. No solution's stability was tested, so one may be a saddle point, and too high. For each free atom, up to eight within 2 eV were run in every method. A d-block atom was also run from every high-spin filling of its s and d orbitals, and of their hybrids. Under about 100 eV, Hartree–Fock then made a like search of its own for the pair, and gives the lower of its two results. MP2 and CCSD(T) weren't run on that search's states.", "correlated_methods": "CCSD(T) is unrestricted MP2 in the triple-zeta basis, plus the difference between CCSD(T) and MP2 in the double-zeta one, without its highest empty orbitals. For the pair it's the lowest over the configurations that are lowest in r²SCAN, ωB97M-V or MP2. A run with an amplitude over 0.6 has broken down, and isn't counted, for the pair or for an atom. CCSD(T) also needs the same Hartree–Fock determinant in both bases. So under 100 eV it isn't given where a jump in the difference between their MP2 correlation energies suggests otherwise, as at about 0.2% of points. MP2 and CCSD(T) correlate the outer 28 of the 48 electrons, and are given only at distances where a gap still lies between those and the rest. In MP2 tests of four heavy pairs that freeze shallow shells, that raised the repulsion by up to 4% at 20 to 110 eV, and by up to 16% at a few eV.", "formulas": "ZBL, Kr–C and Molière aren't calculations of this pair. They're the general screened Coulomb formulas that simulators of sputtering and implantation use, with the last two on Firsov's screening length, as in SDTrimSP's manual (Mutzke et al., report IPP 2019-02).", "numerical_checks": "A sample of 89 pairs was searched again, about twice as widely. Atoms with open d shells are the hardest to search, and there is one such atom in 39 of those pairs, and two in 14. Of the sample's 1845 distances, the second search was over 0.05 eV lower at 5 (at worst by 0.08 eV, for Mg–La at 2.2 Å, or 4% of its energy of 2.11 eV), and the first at 4 (at worst by 0.12 eV, for Br–Zr at 2 Å, or 7.1% of its energy of -1.67 eV). At 24 test geometries of 12 pairs, a much finer grid, exact integrals on the same density, and dropping fewer nearly dependent functions each moved r²SCAN's repulsion by at most 0.004 eV, and at most 0.7%.", "lab_check": "This sort of pair hasn't been checked against measurements, which we have only for pairs of noble gases. Pairs of noble gases missed our check against 26 curves of 14 pairs, which were fitted to the scattering of fast beams between 1954 and 1974, and mostly come from one review (Leonas, Sov. Phys. Usp. 15, 266 (1973)). At the middles of those curves, from 0.4 to 78 eV, r²SCAN's closest approach is off by a mean 5.4% (the mark was 5%, the signed mean is +3.7% and the worst 13%), CCSD(T)'s by 5.4% and the ZBL formula's by 9.7%. In its changes between pairs, of a mean 0.61 Å, r²SCAN is off by 21% (the mark was a third), with the right sign in 219 of the 222 over 0.1 Å.", "doubts": ["CCSD(T) puts the free V atom's configuration that is lowest in r²SCAN 0.3 eV over another. So the two methods' curves end in unlike atoms, and r²SCAN's last few eV are less sure, as are the formulas' errors against them.", "Some of these results are doubtful; see the notes after them."], "free_atoms_in_r²SCAN": {"V": {"spin": 5, "highest_filled_level_eV": -2.8, "spin_in_other_methods": {"ωB97M-V": 3, "Hartree–Fock": 3, "CCSD(T)": 3}}, "Mn": {"spin": 5, "highest_filled_level_eV": -4.55}}, "energies_eV": [{"distance_Å": 0.2, "r²SCAN": 10696.4, "LDA": 10675.6, "PBE0": 10692.6, "ωB97M-V": 10697.7, "Hartree–Fock": 10708.2, "ZBL": 10490.5, "Kr–C": 10569.2, "Molière": 10243.5}, {"distance_Å": 0.25, "r²SCAN": 6557.5, "LDA": 6539.4, "PBE0": 6553.7, "ωB97M-V": 6557.3, "Hartree–Fock": 6566.5, "MP2": 6561.4, "CCSD(T)": 6562.7, "ZBL": 6493.4, "Kr–C": 6621.0, "Molière": 6541.1}, {"distance_Å": 0.3, "r²SCAN": 4193.6, "LDA": 4179.0, "PBE0": 4190.7, "ωB97M-V": 4193.6, "Hartree–Fock": 4199.6, "MP2": 4195.5, "CCSD(T)": 4196.6, "ZBL": 4252.4, "Kr–C": 4388.2, "Molière": 4459.0}, {"distance_Å": 0.35, "r²SCAN": 2811.3, "LDA": 2798.9, "PBE0": 2809.0, "ωB97M-V": 2811.5, "Hartree–Fock": 2816.4, "MP2": 2812.6, "CCSD(T)": 2813.7, "ZBL": 2903.7, "Kr–C": 3026.5, "Molière": 3182.3}, {"distance_Å": 0.4, "r²SCAN": 1973.5, "LDA": 1962.9, "PBE0": 1972.0, "ωB97M-V": 1974.5, "Hartree–Fock": 1978.8, "MP2": 1975.1, "CCSD(T)": 1976.3, "ZBL": 2048.5, "Kr–C": 2151.1, "Molière": 2347.2}, {"distance_Å": 0.45, "r²SCAN": 1438.5, "LDA": 1429.4, "PBE0": 1437.8, "ωB97M-V": 1439.9, "Hartree–Fock": 1445.7, "MP2": 1440.7, "CCSD(T)": 1441.9, "ZBL": 1483.8, "Kr–C": 1566.0, "Molière": 1773.4}, {"distance_Å": 0.5, "r²SCAN": 1047.6, "LDA": 1039.3, "PBE0": 1047.0, "ωB97M-V": 1048.5, "Hartree–Fock": 1055.6, "MP2": 1047.8, "CCSD(T)": 1050.3, "ZBL": 1098.3, "Kr–C": 1162.9, "Molière": 1364.1}, {"distance_Å": 0.6, "r²SCAN": 527.0, "LDA": 520.6, "PBE0": 526.7, "ωB97M-V": 527.7, "Hartree–Fock": 534.7, "MP2": 525.8, "CCSD(T)": 528.5, "ZBL": 633.4, "Kr–C": 672.7, "Molière": 838.5}, {"distance_Å": 0.7, "r²SCAN": 274.9, "LDA": 269.7, "PBE0": 274.8, "ωB97M-V": 275.7, "Hartree–Fock": 282.6, "MP2": 273.0, "CCSD(T)": 276.1, "ZBL": 384.7, "Kr–C": 409.2, "Molière": 533.6}, {"distance_Å": 0.8, "r²SCAN": 149.8, "LDA": 145.2, "PBE0": 150.0, "ωB97M-V": 150.7, "Hartree–Fock": 158.7, "MP2": 147.2, "CCSD(T)": 151.0, "ZBL": 242.9, "Kr–C": 258.7, "Molière": 347.6}, {"distance_Å": 0.9, "r²SCAN": 83.93, "LDA": 79.59, "PBE0": 84.37, "ωB97M-V": 85.02, "Hartree–Fock": 94.41, "MP2": 80.13, "CCSD(T)": 85.16, "ZBL": 158.0, "Kr–C": 168.5, "Molière": 230.3}, {"distance_Å": 1.0, "r²SCAN": 46.58, "LDA": 42.3, "PBE0": 47.31, "ωB97M-V": 47.88, "Hartree–Fock": 58.61, "MP2": 41.06, "CCSD(T)": 47.72, "ZBL": 105.2, "Kr–C": 112.3, "Molière": 154.5}, {"distance_Å": 1.1, "r²SCAN": 24.43, "LDA": 20.15, "PBE0": 25.45, "ωB97M-V": 25.95, "Hartree–Fock": 37.81, "MP2": 16.71, "CCSD(T)": 25.38, "ZBL": 71.55, "Kr–C": 76.21, "Molière": 104.8}, {"distance_Å": 1.2, "r²SCAN": 11.5, "LDA": 7.23, "PBE0": 12.83, "ωB97M-V": 13.29, "Hartree–Fock": 25.49, "MP2": 2.314, "CCSD(T)": 12.44, "ZBL": 49.51, "Kr–C": 52.46, "Molière": 71.63}, {"distance_Å": 1.3, "r²SCAN": 4.407, "LDA": 0.17, "PBE0": 6.031, "ωB97M-V": 6.506, "Hartree–Fock": 17.9, "MP2": -6.599, "CCSD(T)": 5.349, "ZBL": 34.81, "Kr–C": 36.52, "Molière": 49.32}, {"distance_Å": 1.4, "r²SCAN": 0.906, "LDA": -3.301, "PBE0": 2.737, "ωB97M-V": 3.281, "Hartree–Fock": 13.11, "MP2": -8.631, "CCSD(T)": 2.036, "ZBL": 24.83, "Kr–C": 25.65, "Molière": 34.16}, {"distance_Å": 1.5, "r²SCAN": -0.592, "LDA": -4.687, "PBE0": 1.127, "ωB97M-V": 1.742, "Hartree–Fock": 9.938, "MP2": 1.889, "CCSD(T)": 0.309, "ZBL": 17.95, "Kr–C": 18.15, "Molière": 23.78}, {"distance_Å": 1.6, "r²SCAN": -1.215, "LDA": -4.925, "PBE0": 0.319, "ωB97M-V": 0.957, "Hartree–Fock": 7.718, "MP2": 1.508, "CCSD(T)": -0.327, "ZBL": 13.13, "Kr–C": 12.92, "Molière": 16.63}], "closest_approach": {"about": "The turning point of a head-on collision with that energy in the centre-of-mass frame, by interpolating each method's energies.", "values": [{"energy_eV": 1, "distance_Å": {"r²SCAN": 1.396, "LDA": 1.284, "PBE0": 1.511, "ωB97M-V": 1.593, "CCSD(T)": 1.449, "ZBL": 2.575, "Kr–C": 2.391, "Molière": 2.418}, "formulas'_errors_in_%_of_r²SCAN's_distance": {"ZBL": 84.5, "Kr–C": 71.3, "Molière": 73.2}, "of_the_methods_but_Hartree–Fock": {"spread_in_%_of_r²SCAN's_distance": 22.1, "against_ZBL": "all stop the atoms closer together"}}, {"energy_eV": 3, "distance_Å": {"r²SCAN": 1.332, "LDA": 1.252, "PBE0": 1.389, "ωB97M-V": 1.414, "MP2": 1.194, "CCSD(T)": 1.364, "ZBL": 2.126, "Kr–C": 2.045, "Molière": 2.093}, "formulas'_errors_in_%_of_r²SCAN's_distance": {"ZBL": 59.7, "Kr–C": 53.5, "Molière": 57.2}, "of_the_methods_but_Hartree–Fock": {"spread_in_%_of_r²SCAN's_distance": 16.5, "against_ZBL": "all stop the atoms closer together"}}, {"energy_eV": 10, "distance_Å": {"r²SCAN": 1.216, "LDA": 1.173, "PBE0": 1.234, "ωB97M-V": 1.24, "Hartree–Fock": 1.498, "MP2": 1.141, "CCSD(T)": 1.227, "ZBL": 1.69, "Kr–C": 1.676, "Molière": 1.744}, "formulas'_errors_in_%_of_r²SCAN's_distance": {"ZBL": 39.0, "Kr–C": 37.8, "Molière": 43.4}, "of_the_methods_but_Hartree–Fock": {"spread_in_%_of_r²SCAN's_distance": 8.2, "against_ZBL": "all stop the atoms closer together"}}, {"energy_eV": 30, "distance_Å": {"r²SCAN": 1.069, "LDA": 1.049, "PBE0": 1.074, "ωB97M-V": 1.077, "Hartree–Fock": 1.157, "MP2": 1.039, "CCSD(T)": 1.075, "ZBL": 1.343, "Kr–C": 1.355, "Molière": 1.436}, "formulas'_errors_in_%_of_r²SCAN's_distance": {"ZBL": 25.6, "Kr–C": 26.7, "Molière": 34.2}, "of_the_methods_but_Hartree–Fock": {"spread_in_%_of_r²SCAN's_distance": 3.5, "against_ZBL": "all stop the atoms closer together"}}, {"energy_eV": 100, "distance_Å": {"r²SCAN": 0.87, "LDA": 0.862, "PBE0": 0.87, "ωB97M-V": 0.871, "Hartree–Fock": 0.888, "MP2": 0.864, "CCSD(T)": 0.872, "ZBL": 1.013, "Kr–C": 1.029, "Molière": 1.112}, "formulas'_errors_in_%_of_r²SCAN's_distance": {"ZBL": 16.5, "Kr–C": 18.4, "Molière": 27.9}, "of_the_methods_but_Hartree–Fock": {"spread_in_%_of_r²SCAN's_distance": 1.1, "against_ZBL": "all stop the atoms closer together"}}, {"energy_eV": 300, "distance_Å": {"r²SCAN": 0.686, "LDA": 0.683, "PBE0": 0.686, "ωB97M-V": 0.687, "Hartree–Fock": 0.69, "MP2": 0.685, "CCSD(T)": 0.687, "ZBL": 0.753, "Kr–C": 0.767, "Molière": 0.835}, "formulas'_errors_in_%_of_r²SCAN's_distance": {"ZBL": 9.8, "Kr–C": 11.8, "Molière": 21.7}, "of_the_methods_but_Hartree–Fock": {"spread_in_%_of_r²SCAN's_distance": 0.5, "against_ZBL": "all stop the atoms closer together"}}, {"energy_eV": 1000, "distance_Å": {"r²SCAN": 0.507, "LDA": 0.506, "PBE0": 0.507, "ωB97M-V": 0.507, "Hartree–Fock": 0.508, "MP2": 0.507, "CCSD(T)": 0.507, "ZBL": 0.516, "Kr–C": 0.527, "Molière": 0.563}, "formulas'_errors_in_%_of_r²SCAN's_distance": {"ZBL": 1.8, "Kr–C": 3.9, "Molière": 11.0}, "of_the_methods_but_Hartree–Fock": {"spread_in_%_of_r²SCAN's_distance": 0.3, "against_ZBL": "all stop the atoms closer together"}}, {"energy_eV": 3000, "distance_Å": {"r²SCAN": 0.3414, "LDA": 0.3409, "PBE0": 0.3413, "ωB97M-V": 0.3414, "Hartree–Fock": 0.3417, "MP2": 0.3415, "CCSD(T)": 0.3415, "ZBL": 0.3455, "Kr–C": 0.3512, "Molière": 0.3593}, "formulas'_errors_in_%_of_r²SCAN's_distance": {"ZBL": 1.2, "Kr–C": 2.9, "Molière": 5.2}, "of_the_methods_but_Hartree–Fock": {"spread_in_%_of_r²SCAN's_distance": 0.2, "against_ZBL": "all stop the atoms closer together"}}]}, "momentum_transfer_cross_section": {"about": "The classical scattering integral of 1 − cos θ over the impact area, at that energy in the centre-of-mass frame, by our own quadrature. A calculated curve counts only where it's positive, so the pair's attraction is left out. The nuclear stopping is the energy that the moving atom loses to one at rest, integrated over the impact area, and so is that area times half its loss in a head-on collision. It's for the elements' mean masses, and leaves out electronic stopping.", "values": [{"energy_eV": 100, "area_Å²": {"r²SCAN": 2.74, "LDA": 2.69, "PBE0": 2.74, "CCSD(T)": 2.75, "ZBL": 3.84, "Kr–C": 3.97, "Molière": 4.57}, "formulas'_errors_in_%_of_r²SCAN's_area": {"ZBL": 40.1, "Kr–C": 44.6, "Molière": 66.6}, "nuclear_stopping": {"V on Mn": {"energy_in_the_laboratory_eV": 193, "eV_Å²": {"r²SCAN": 264.0, "ZBL": 370.0}}, "Mn on V": {"energy_in_the_laboratory_eV": 208, "eV_Å²": {"r²SCAN": 285.0, "ZBL": 399.0}}}}, {"energy_eV": 300, "area_Å²": {"r²SCAN": 1.75, "LDA": 1.74, "PBE0": 1.75, "CCSD(T)": 1.75, "ZBL": 2.2, "Kr–C": 2.28, "Molière": 2.7}, "formulas'_errors_in_%_of_r²SCAN's_area": {"ZBL": 25.4, "Kr–C": 30.1, "Molière": 54.0}, "nuclear_stopping": {"V on Mn": {"energy_in_the_laboratory_eV": 578, "eV_Å²": {"r²SCAN": 506.0, "ZBL": 634.0}}, "Mn on V": {"energy_in_the_laboratory_eV": 624, "eV_Å²": {"r²SCAN": 545.0, "ZBL": 684.0}}}}, {"energy_eV": 1000, "area_Å²": {"r²SCAN": 0.987, "LDA": 0.983, "PBE0": 0.986, "CCSD(T)": 0.988, "ZBL": 1.08, "Kr–C": 1.12, "Molière": 1.32}, "formulas'_errors_in_%_of_r²SCAN's_area": {"ZBL": 9.5, "Kr–C": 13.9, "Molière": 33.4}, "nuclear_stopping": {"V on Mn": {"energy_in_the_laboratory_eV": 1927, "eV_Å²": {"r²SCAN": 950.0, "ZBL": 1040.0}}, "Mn on V": {"energy_in_the_laboratory_eV": 2078, "eV_Å²": {"r²SCAN": 1020.0, "ZBL": 1120.0}}}}, {"energy_eV": 3000, "area_Å²": {"r²SCAN": 0.499, "LDA": 0.497, "PBE0": 0.499, "CCSD(T)": 0.5, "ZBL": 0.51, "Kr–C": 0.53, "Molière": 0.582}, "formulas'_errors_in_%_of_r²SCAN's_area": {"ZBL": 2.2, "Kr–C": 6.2, "Molière": 16.6}, "nuclear_stopping": {"V on Mn": {"energy_in_the_laboratory_eV": 5782, "eV_Å²": {"r²SCAN": 1440.0, "ZBL": 1470.0}}, "Mn on V": {"energy_in_the_laboratory_eV": 6235, "eV_Å²": {"r²SCAN": 1550.0, "ZBL": 1590.0}}}}]}, "electronic_states": {"about": "In r²SCAN. The screening is the energy as a share of the bare nuclei's repulsion. The spin is the excess of electrons with one spin over those with the other, or 2S. Where S² is well over S(S + 1), the determinant mixes several spin states, and its spin needn't be the true ground state's. Other methods' spins are given where their lowest configuration's differs. A dipole is positive if the second atom's end is. The next configuration's energy is over the lowest's, and is given only where one that was run lies within 1 eV. It has to differ in its numbers of σ, π, δ or φ electrons, or of doubly filled orbitals.", "values": [{"distance_Å": 0.2, "screening": 0.258, "electrons": "21 σ, 21 π, 6 δ", "spin": 4, "S²": 6.01, "highest_filled_level_eV": -2.97, "dipole_D": 0.87, "spin_in_other_methods": {"Hartree–Fock": 2}, "next_configuration_eV": 0.43, "starts_tried": 24}, {"distance_Å": 0.25, "screening": 0.198, "electrons": "20 σ, 24 π, 4 δ", "spin": 0, "S²": 0.0, "highest_filled_level_eV": -5.69, "dipole_D": -1.19, "starts_tried": 9}, {"distance_Å": 0.3, "screening": 0.152, "electrons": "20 σ, 24 π, 4 δ", "spin": 0, "S²": 0.0, "highest_filled_level_eV": -5.73, "dipole_D": -1.31, "starts_tried": 10}, {"distance_Å": 0.35, "screening": 0.119, "electrons": "20 σ, 24 π, 4 δ", "spin": 0, "S²": 0.0, "highest_filled_level_eV": -5.32, "dipole_D": -1.39, "next_configuration_eV": 0.24, "starts_tried": 10}, {"distance_Å": 0.4, "screening": 0.0953, "electrons": "21 σ, 23 π, 4 δ", "spin": 2, "S²": 2.02, "highest_filled_level_eV": -4.95, "dipole_D": 0.12, "next_configuration_eV": 0.68, "starts_tried": 16}, {"distance_Å": 0.45, "screening": 0.0782, "electrons": "22 σ, 22 π, 4 δ", "spin": 2, "S²": 2.03, "highest_filled_level_eV": -4.9, "dipole_D": 1.26, "starts_tried": 17}, {"distance_Å": 0.5, "screening": 0.0633, "electrons": "23 σ, 21 π, 4 δ", "spin": 2, "S²": 2.03, "highest_filled_level_eV": -3.96, "dipole_D": -0.84, "spin_in_other_methods": {"LDA": 0, "ωB97M-V": 0, "Hartree–Fock": 4, "MP2": 0, "CCSD(T)": 0}, "next_configuration_eV": 0.16, "starts_tried": 17}, {"distance_Å": 0.6, "screening": 0.0382, "electrons": "24 σ, 20 π, 4 δ", "spin": 0, "S²": 0.0, "highest_filled_level_eV": -4.05, "dipole_D": 0.87, "starts_tried": 9}, {"distance_Å": 0.7, "screening": 0.0232, "electrons": "24 σ, 20 π, 4 δ", "spin": 0, "S²": 0.0, "highest_filled_level_eV": -4.28, "dipole_D": -0.51, "starts_tried": 8}, {"distance_Å": 0.8, "screening": 0.0145, "electrons": "24 σ, 20 π, 4 δ", "spin": 0, "S²": 0.0, "highest_filled_level_eV": -4.11, "dipole_D": -1.07, "starts_tried": 8}, {"distance_Å": 0.9, "screening": 0.00912, "electrons": "24 σ, 20 π, 4 δ", "spin": 0, "S²": 0.0, "highest_filled_level_eV": -4.0, "dipole_D": -1.24, "starts_tried": 8}, {"distance_Å": 1.0, "screening": 0.00563, "electrons": "24 σ, 20 π, 4 δ", "spin": 0, "S²": 0.0, "highest_filled_level_eV": -3.95, "dipole_D": -1.22, "starts_tried": 8}, {"distance_Å": 1.1, "screening": 0.00325, "electrons": "24 σ, 20 π, 4 δ", "spin": 0, "S²": 0.0, "highest_filled_level_eV": -3.93, "dipole_D": -1.12, "starts_tried": 8}, {"distance_Å": 1.2, "screening": 0.00167, "electrons": "24 σ, 20 π, 4 δ", "spin": 0, "S²": 0.12, "highest_filled_level_eV": -3.98, "dipole_D": -0.9, "next_configuration_eV": 0.96, "starts_tried": 21}, {"distance_Å": 1.3, "screening": 0.000692, "electrons": "24 σ, 20 π, 4 δ", "spin": 0, "S²": 0.16, "highest_filled_level_eV": -4.07, "dipole_D": -0.79, "next_configuration_eV": 0.99, "starts_tried": 21}, {"distance_Å": 1.4, "screening": 0.000153, "electrons": "24 σ, 20 π, 4 δ", "spin": 0, "S²": 0.17, "highest_filled_level_eV": -4.21, "dipole_D": -0.76, "spin_in_other_methods": {"MP2": 2}, "starts_tried": 25}, {"distance_Å": 1.5, "screening": -0.000107, "electrons": "24 σ, 20 π, 4 δ", "spin": 0, "S²": 0.79, "highest_filled_level_eV": -4.38, "dipole_D": -0.79, "starts_tried": 27}, {"distance_Å": 1.6, "screening": -0.000235, "electrons": "24 σ, 20 π, 4 δ", "spin": 0, "S²": 1.58, "highest_filled_level_eV": -4.23, "dipole_D": -0.92, "starts_tried": 29}]}, "convergence_with_the_basis": [{"distance_Å": 0.35, "r²SCAN_eV": {"double_zeta": 2857.0, "triple_zeta": 2811.3, "quadruple_zeta": 2809.7}, "triple_over_quadruple_in_%": 0.1}, {"distance_Å": 0.7, "r²SCAN_eV": {"double_zeta": 283.8, "triple_zeta": 274.9, "quadruple_zeta": 274.2}, "triple_over_quadruple_in_%": 0.2}, {"distance_Å": 1.1, "r²SCAN_eV": {"double_zeta": 25.18, "triple_zeta": 24.43, "quadruple_zeta": 24.36}, "triple_over_quadruple_in_%": 0.3}, {"distance_Å": 1.3, "r²SCAN_eV": {"double_zeta": 4.549, "triple_zeta": 4.407, "quadruple_zeta": 4.393}, "triple_over_quadruple_in_%": 0.3}], "against_VASP": {"about": "How close VASP's PAW files can come. These are other runs than those above: r²SCAN without spin and with Fermi smearing of 0.3 eV, for the pair and its atoms, so that both codes treat spin and occupations alike. The values are free energies. VASP had its PBE-made files, a cubic box of 11 Å and the stated cutoff. Its error is against PySCF with all electrons, and includes those of its frozen cores, its overlapping spheres, its cutoff and its box, and that of PySCF's basis. The box's reached 3.5% in tests with Cs, at 3 eV. VASP's error is given as a percentage only where the all-electron repulsion is over 3 eV. A null is a run that didn't converge or finish, as VASP's may not where its spheres overlap far.", "values": [{"distance_Å": 0.8, "all_electrons_eV": 142.7, "VASP_eV": {"V and Mn at 400 eV": 64.48, "V_pv and Mn_pv at 400 eV": 250.3, "V_sv_GW and Mn_sv_GW at 900 eV": 252.1}, "error_in_%": {"V and Mn at 400 eV": -54.8, "V_pv and Mn_pv at 400 eV": 75.4, "V_sv_GW and Mn_sv_GW at 900 eV": 76.6}}, {"distance_Å": 0.9, "all_electrons_eV": 76.86, "VASP_eV": {"V and Mn at 400 eV": 32.3, "V_pv and Mn_pv at 400 eV": 143.3, "V_sv_GW and Mn_sv_GW at 900 eV": 128.0}, "error_in_%": {"V and Mn at 400 eV": -58.0, "V_pv and Mn_pv at 400 eV": 86.4, "V_sv_GW and Mn_sv_GW at 900 eV": 66.5}}, {"distance_Å": 1.0, "all_electrons_eV": 39.49, "VASP_eV": {"V and Mn at 400 eV": 13.15, "V_pv and Mn_pv at 400 eV": 76.84, "V_sv_GW and Mn_sv_GW at 900 eV": 59.81}, "error_in_%": {"V and Mn at 400 eV": -66.7, "V_pv and Mn_pv at 400 eV": 94.6, "V_sv_GW and Mn_sv_GW at 900 eV": 51.5}}, {"distance_Å": 1.1, "all_electrons_eV": 17.33, "VASP_eV": {"V and Mn at 400 eV": 2.243, "V_pv and Mn_pv at 400 eV": 37.5, "V_sv_GW and Mn_sv_GW at 900 eV": 24.63}, "error_in_%": {"V and Mn at 400 eV": -87.1, "V_pv and Mn_pv at 400 eV": 116.4, "V_sv_GW and Mn_sv_GW at 900 eV": 42.2}}, {"distance_Å": 1.2, "all_electrons_eV": 4.398, "VASP_eV": {"V and Mn at 400 eV": -3.763, "V_pv and Mn_pv at 400 eV": 15.7, "V_sv_GW and Mn_sv_GW at 900 eV": 6.944}, "error_in_%": {"V and Mn at 400 eV": -185.5, "V_pv and Mn_pv at 400 eV": 256.9, "V_sv_GW and Mn_sv_GW at 900 eV": 57.9}}, {"distance_Å": 1.3, "all_electrons_eV": -2.683, "VASP_eV": {"V and Mn at 400 eV": -6.876, "V_pv and Mn_pv at 400 eV": 4.032, "V_sv_GW and Mn_sv_GW at 900 eV": -1.845}}, {"distance_Å": 1.4, "all_electrons_eV": -6.176, "VASP_eV": {"V and Mn at 400 eV": -8.256, "V_pv and Mn_pv at 400 eV": -2.092, "V_sv_GW and Mn_sv_GW at 900 eV": -5.913}}, {"distance_Å": 1.5, "all_electrons_eV": -7.584, "VASP_eV": {"V and Mn at 400 eV": -8.604, "V_pv and Mn_pv at 400 eV": -5.157, "V_sv_GW and Mn_sv_GW at 900 eV": -7.493}}, {"distance_Å": 1.6, "all_electrons_eV": -7.86, "VASP_eV": {"V and Mn at 400 eV": -8.384, "V_pv and Mn_pv at 400 eV": -6.501, "V_sv_GW and Mn_sv_GW at 900 eV": -7.817}}, {"distance_Å": 1.8, "all_electrons_eV": -7.019, "VASP_eV": {"V and Mn at 400 eV": -7.233, "V_pv and Mn_pv at 400 eV": -6.668, "V_sv_GW and Mn_sv_GW at 900 eV": -6.998}}, {"distance_Å": 2.0, "all_electrons_eV": -5.712, "VASP_eV": {"V and Mn at 400 eV": -5.837, "V_pv and Mn_pv at 400 eV": -5.614, "V_sv_GW and Mn_sv_GW at 900 eV": -5.699}}]}, "notes_on_the_results": {"doubts": ["At 1.2, 1.3, 1.4, 1.5, 1.6 Å a coupled-cluster amplitude is over 0.25, so one determinant describes the pair poorly, and MP2 and CCSD(T) are less sure there.", "At 1, 1.1, 1.2, 1.3, 1.4, 1.5, 1.6 Å MP2 is over 1.5 eV and over 10% from CCSD(T), so its second order isn't enough there."]}, "run_times": ["a free atom's levels in PySCF, in r²SCAN and then Hartree–Fock, to choose its frozen core, 2 runs (1 atoms): 5 to 7 s each on 16 vCPUs (AMD EPYC).", "all-electron runs of a free atom in PySCF: a search of its configurations in r²SCAN, and then LDA, PBE0, ωB97M-V, Hartree–Fock, MP2 and CCSD(T), 2 runs (1 atoms): 37 to 179 s each on 16 vCPUs (AMD EPYC).", "all-electron runs of the pair at each distance in PySCF: a search of its configurations in r²SCAN, and then LDA, PBE0, ωB97M-V, Hartree–Fock, MP2 and CCSD(T) (2 atoms): 5,346 s on 32 vCPUs (AMD EPYC).", "a search of the pair's configurations, in all-electron Hartree–Fock in PySCF (2 atoms): 826 s on 16 vCPUs (Intel Xeon).", "all-electron runs of a free atom in PySCF, from each high-spin filling of its s and d orbitals: r²SCAN, LDA, PBE0, ωB97M-V, Hartree–Fock, MP2 and CCSD(T), 2 runs (1 atoms): 79 to 87 s each on 16 vCPUs (Intel Xeon).", "all-electron r²SCAN single points without spin in PySCF, of the pair and its atoms (2 atoms): 210 s on 16 vCPUs (AMD EPYC)."]}